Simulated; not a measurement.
{"formula": "Li2S", "space_group": "Fm-3m", "property": "shifts of the vibrations at Γ with pressure", "method": {"name": "harmonic modes at Γ, from force constants by perturbation theory in r²SCAN, in cells with 2% less and more volume, with the shape and atoms relaxed", "program": "The DFT code, with our own scripts for the modes and their slopes", "known_error": "In our tests on 14 insulators without moments, half of 62 measured slopes, all under 10 cm⁻¹ per GPa, were met within 0.4, and nine in ten within 1.1."}, "notes": ["A Grüneisen parameter is −d ln ν/d ln V, and a slope is that times the frequency over the bulk modulus, both at zero pressure and 0 K.", "Polar modes are taken at their transverse frequencies.", "In our tests, two codes' Grüneisen parameters differed by up to 0.15 for lines above 170 cm⁻¹, and mostly by up to 0.4 for those from 90 to 150, and none under 90 was compared.", "The remaining notes are on the crystal's structure and ground state.", "The gap in r²SCAN is typically 20 to 30% too narrow, by our tests."], "values": {"highest_mode_slope_cm-1_per_GPa": 11.3, "highest_mode_gruneisen_parameter": 1.24, "least_gruneisen_parameter_of_modes_from_50_cm-1": 1.24, "modes": [{"frequency_cm-1": 333, "symmetry": "T1u", "allowed_in": "infrared", "gruneisen_parameter": 1.82, "slope_cm-1_per_GPa": 14.3, "kinetic_energy_and_motion": "Li 70%, S 30%"}, {"frequency_cm-1": 384, "symmetry": "T2g", "allowed_in": "Raman", "gruneisen_parameter": 1.24, "slope_cm-1_per_GPa": 11.3, "kinetic_energy_and_motion": "Li 100%"}], "bulk_modulus_GPa": 42}, "measured": ["The measured highest Raman-active phonon that isn't an LO mode is 373 cm⁻¹, by Raman spectroscopy, on a deposit on a glassy carbon electrode (Prehal et al., Nature Communications, 2022).", "A measured frequency includes anharmonicity, which a harmonic one leaves out, and a mode that the measurement doesn't see can lie higher.", "Measured: bulk modulus 52 GPa.", "Measured: bulk modulus 41 GPa."], "structure": {"cell": {"a": 5.69}, "sites": [["Li", "8c", 0.25, 0.25, 0.25], ["S", "4a", 0, 0, 0]], "relaxed_in": "r²SCAN", "starting_structure": "a measured one from the Crystallography Open Database"}, "ground_state": {"method": "r²SCAN", "program": "dft", "energy_above_hull_meV_per_atom": 0, "magnetic_order": "none"}, "notes_on_the_results": {"notes": ["A separate calculation of its harmonic spectrum, by frozen waves, found no imaginary mode at its own wavevectors."]}, "run_times": {"this_property": ["r²SCAN relaxation in a fixed cell, 3 runs (3 atoms, 9×9×9 k-mesh, 1 step): 4 s each on 4 vCPUs (AMD EPYC), summing to 12 s.", "r²SCAN DFPT Γ-point phonons with their ground state, 3 runs (3 atoms, 6×6×6 k-mesh): 8 s each on 4 vCPUs (Intel Xeon), summing to 24 s.", "Together these used 2.4 vCPU-minutes."]}}